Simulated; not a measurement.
{"formula": "K2Mo2O7", "space_group": "P-1", "property": "relaxed structure and ground state", "method": {"name": "r²SCAN+D4", "program": "dft", "in_general": "The crystal is relaxed with density functional theory in a plane-wave PAW code, using r²SCAN+D4, with spin. That is r²SCAN, a meta-GGA functional, with the D4 correction for dispersion forces. DFT starts from a learned potential's guess (PET-MAD or PET-OMat) where that lies near the starting structure, and from the starting structure too where the guess goes far. A few collinear magnetic orders are tried wherever a moment survives, and the relaxation keeps the starting symmetry unless such an order lowers it. All this is at 0 K, for perfectly ordered crystals, without zero-point energy, spin–orbit coupling or a Hubbard U. D4 adds an attraction between pairs of atoms, whose strength goes by their elements, their numbers of neighbours and their estimated charges, and a term for triples. For many elements the pairs' strength can change abruptly with the number of neighbours, which put steps of up to 40 meV per atom in the energies of their measured crystals as we scaled the cells. Such steps turned up with Be, Na, Mg, K, Ca, Cr, Mn, Fe, Co, Ni, Rb, Sr, Tc, Ru, Pd, In, Sn, Cs, Ba, Eu, Re, Os, Tl and Pb, though seldom with some of them. Smaller ones, of up to about 7 meV per atom, also turned up with some of the other elements, most often Mo and W."}, "notes": ["The dispersion term of r²SCAN+D4 can change abruptly with an atom's number of neighbours. As we scaled measured crystals' cells, this put steps of up to 12 meV per atom in the energies of some with K. We didn't check this crystal or its elements' references for such a step. One could make its cell and energy wrong."], "values": {"volume_Å3_per_atom": 15.7, "density_g_per_cm3": 3.67, "formation_energy_eV_per_atom": -2.268, "band_gap_eV": 3.79, "least_direct_gap_eV": 3.79, "magnetic_order": "none"}, "structure": {"cell": {"a": 6.937, "b": 7.21, "c": 7.519, "alpha": 82.39, "beta": 68.01, "gamma": 85.48}, "sites": [["K", "2i", 0.1944, 0.3379, 0.3463], ["K", "2i", 0.2638, 0.8809, 0.065], ["Mo", "2i", 0.2492, 0.4137, 0.812], ["Mo", "2i", 0.3263, 0.8496, 0.5536], ["O", "2i", 0.0172, 0.5883, 0.1446], ["O", "2i", 0.1145, 0.9623, 0.7113], ["O", "2i", 0.2142, 0.7064, 0.452], ["O", "2i", 0.3221, 0.27, 0.9836], ["O", "2i", 0.3513, 0.6508, 0.7669], ["O", "2i", 0.3759, 0.3148, 0.5957], ["O", "2i", 0.4439, 0.0307, 0.3568]], "relaxed_in": "r²SCAN+D4", "starting_structure": "a measured one from the Crystallography Open Database", "before_relaxation": {"space_group": "P-1", "cell": {"a": 6.95, "b": 7.24, "c": 7.51, "alpha": 82.5, "beta": 68, "gamma": 88}, "sites": [["K", "2i", 0.191, 0.3342, 0.3467], ["K", "2i", 0.2627, 0.8816, 0.0627], ["Mo", "2i", 0.255, 0.4122, 0.8045], ["Mo", "2i", 0.328, 0.8496, 0.5528], ["O", "2i", 0.0159, 0.5869, 0.1488], ["O", "2i", 0.1211, 0.9584, 0.7163], ["O", "2i", 0.211, 0.7072, 0.4487], ["O", "2i", 0.3221, 0.2749, 0.9817], ["O", "2i", 0.3384, 0.6463, 0.7686], ["O", "2i", 0.3829, 0.3165, 0.5852], ["O", "2i", 0.4449, 0.0365, 0.355]]}}, "measured": ["Measured at an unlisted temperature: a = 6.950 Å, b = 7.240 Å, c = 7.510 Å, α = 82.50°, β = 68.00° and γ = 88.00° (Kristallografiya 16, 742, 1971; COD 1530332). The relaxed volume is 0.5% smaller. In the measured cell, the relaxed fractional coordinates put every atom within 0.10 Å of its measured place."], "notes_on_the_results": {"notes": ["Relaxed K₂Mo₂O₇: space group P-1, 22 atoms in the primitive cell, 15.70 Å³ per atom, 3.67 g/cm³", "Neighbours: K1 has 8 O (7 at 2.60 to 2.95 and 1 at 3.34 Å) [1 more O at 3.51 Å]. K2 has 9 O at 2.68 to 3.23 Å. Mo1 has 4 O (3 at 1.75 and 1 at 1.84 Å) [MoO₄ tetrahedron, angles 105 to 114°]. Mo2 has 6 O (3 at 1.73 to 1.82 and 3 at 2.05 to 2.27 Å) [MoO₆ octahedron, uneven bonds, angles 76 to 104°]. O1 has 1 Mo at 1.75 Å and 2 K at 2.68 and 2.72 Å. O2 has 1 Mo at 1.73 Å and 3 K (1 at 2.78, 1 at 3.17 and 1 at 3.34 Å). O3 and O4 have 1 Mo at 1.74 to 1.75 Å and 3 K at 2.63 to 2.92 Å. O5 has 2 Mo at 1.84 and 2.05 Å (124° apart) and 2 K at 2.82 and 2.95 Å. O6 has 2 Mo at 1.75 and 2.27 Å (139° apart) and 1 K at 2.60 Å. O7 has 2 Mo at 1.82 and 2.22 Å (103° apart) and 3 K (1 at 2.71, 1 at 3.07 and 1 at 3.23 Å). The shortest Mo–Mo distance is 3.17 Å, K–K 3.56 Å and K–Mo 3.73 Å.", "Formation energy: −2.268 eV per atom, from bcc K (space group Im-3m), bcc Mo (space group Im-3m) and O₂ molecules.", "Magnetism: no moments survive from a start with parallel spins.", "Band gap (r²SCAN+D4): 3.79 eV, direct, at a point near k = (0.56, 0.33, 0.49). The valence bands are as high at the zone-boundary point k = (0.5, 0.5, 0.5), to within 0.01 eV. Here k is in the reciprocal axes of the conventional cell."]}, "run_times": {"this_calculation": ["The learned potential PET-MAD, first guess at the structure, which DFT may not use (22 atoms): 13 s on 4 vCPUs (Intel Xeon).", "r²SCAN+D4 single point, 2 runs (22 atoms): 8 s (36 k-points, spin-polarised) and 10 s (120 k-points) on 16 vCPUs (AMD EPYC).", "r²SCAN+D4 relaxation (22 atoms, 36 k-points, 8 steps): 13 s on 16 vCPUs (AMD EPYC).", "r²SCAN+D4 single point with band energies, 3 runs (22 atoms, 36 k-points): from 5 s (bands at 23 k-points) to 17 s (bands at 126 k-points) on 16 vCPUs, summing to 28 s.", "Together these used 17 vCPU-minutes."]}}